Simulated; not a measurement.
{"series": "A radical breaks one of a surface atom's bonds (the etchant: H; the surface: Si(100)-(2×1), with one H on each dimer atom; the site: 1; the atom's end groups: H; the atom's bonds to the solid: 3; the atom that the radical attacks: the reacting one; the reacting element: Ge; the kind of bond: one to the solid)", "what_changes": "the bond", "about": "These values are gathered from the members' own records, and the series may have further members that aren't given here. A pair of members is compared in the methods that have both. The methods disagree on it if two put it in opposite orders, each by more than any stated margin, and it's otherwise too close to tell if one is within that margin. Signs are counted likewise. A percentage is null where the mean size is within the margin. Agreement between methods doesn't show that they're right.", "quantities": [{"quantity": "the reaction energy, in eV", "methods_and_checks": [{"for": ["to *Si (a back bond)"], "about": "Plane-wave PAW DFT on slabs in the DFT code, with no zero-point terms. A learned potential proposed the structures, r²SCAN+rVV10 converged them, and any other method is a single point on those. For five abstractions of H from silanes and germane by H or Br atoms in the gas, whose measured activation energies are 0.03 to 0.22 eV, r²SCAN+rVV10 and HSE06-D3(BJ) gave no barrier, and CCSD(T) on r²SCAN+rVV10's paths was 67% too low, so all missed our mark. The highest step of one atom's removal didn't predict the measured activation energies of eight whole etches of Si and SiO₂, and missed our mark. Three of those, all by halogens or their atoms, had a stage for which no path to a stable product was found, and the other five were off by 0.8 eV on average (about 80%). RPBE has no dispersion term, so can put a state that dispersion binds, as it does a large adsorbed molecule, far too high. The methods' agreement is therefore also counted without it. A value “on a cluster” is a hybrid's on the slab, corrected to the named method on a cluster that is cut from it, and so isn't independent of that hybrid's."}, {"for": ["to *SiH (a dimer bond)"], "about": "Plane-wave PAW DFT on slabs in the DFT code, with no zero-point terms. A learned potential proposed the structures, r²SCAN+rVV10 converged them, and any other method is a single point on those. For five abstractions of H from silanes and germane by H or Br atoms in the gas, whose measured activation energies are 0.03 to 0.22 eV, r²SCAN+rVV10 and HSE06-D3(BJ) gave no barrier, and CCSD(T) on r²SCAN+rVV10's paths was 67% too low, so all missed our mark. The highest step of one atom's removal didn't predict the measured activation energies of eight whole etches of Si and SiO₂, and missed our mark. Three of those, all by halogens or their atoms, had a stage for which no path to a stable product was found, and the other five were off by 0.8 eV on average (about 80%). RPBE has no dispersion term, so can put a state that dispersion binds, as it does a large adsorbed molecule, far too high. The methods' agreement is therefore also counted without it."}], "members": [{"member": "to *Si (a back bond)", "note": "Its own record lists a doubt. A search for the etchant's first reaction there has a record of its own.", "r²SCAN+rVV10": -0.84, "CCSD(T) on a cluster": -0.74, "HSE06-D3(BJ)": -0.78, "rev-vdW-DF2": -0.93, "RPBE": -0.72, "ωB97M-V on a cluster": -0.79}, {"member": "to *SiH (a dimer bond)", "note": "Its own record lists a doubt. It's to the lowest product found.", "r²SCAN+rVV10": -1.17, "HSE06-D3(BJ)": -1.1, "rev-vdW-DF2": -1.22, "RPBE": -0.95}], "agreement": {"margin": 0.03, "all methods but CCSD(T) on a cluster and RPBE and ωB97M-V on a cluster": {"on_each_member's_sign": {"agree": 2, "disagree": 0}, "on_each_pair's_order": {"agree": 1, "disagree": 0}}, "all methods": {"on_each_member's_sign": {"agree": 2, "disagree": 0}, "on_each_pair's_order": {"agree": 1, "disagree": 0}}, "HSE06-D3(BJ) against r²SCAN+rVV10": {"on_each_member's_sign": {"agree": 2, "disagree": 0}, "on_each_pair's_order": {"agree": 1, "disagree": 0}, "mean_difference": 0.065, "mean_absolute_difference_as_percent_of_the_mean_size": 6.5, "mean_absolute_difference_in_changes_between_members_as_percent_of_their_mean_size": 3.0}, "rev-vdW-DF2 against r²SCAN+rVV10": {"on_each_member's_sign": {"agree": 2, "disagree": 0}, "on_each_pair's_order": {"agree": 1, "disagree": 0}, "mean_difference": -0.07, "mean_absolute_difference_as_percent_of_the_mean_size": 7.0, "mean_absolute_difference_in_changes_between_members_as_percent_of_their_mean_size": 12.1}, "RPBE against r²SCAN+rVV10": {"on_each_member's_sign": {"agree": 2, "disagree": 0}, "on_each_pair's_order": {"agree": 1, "disagree": 0}, "mean_difference": 0.17, "mean_absolute_difference_as_percent_of_the_mean_size": 16.9, "mean_absolute_difference_in_changes_between_members_as_percent_of_their_mean_size": 30.3}}}]}